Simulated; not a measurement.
{"formula": "YNi2Al3", "space_group": "Cmcm", "property": "Bader charges", "method": {"name": "r²SCAN, with Bader's analysis of the density", "program": "our DFT code", "known_error": "In our tests on over 100 crystals, our DFT code's and VASP's mean charges of an element differed by 0.01 e in the median, and by about 0.3 e at most, in perchlorates, where our DFT code's match a calculation with all the electrons."}, "notes": ["Sites are numbered by element in the order of the structure's list, and are given only where an element's atoms differ by 0.05 e or more.", "A Bader charge is not an oxidation state: in a salt it's usually smaller, and in an alloy it also counts how the atoms share the space.", "Our own script averages the atoms' charges, and gives any maximum of the density on a bond between two like atoms of a non-metal or metalloid to those atoms.", "Electrons between the atoms, as in an electride, count as an atom's unless the density has a maximum there."], "caution": "The crystal's structure or ground state is in some doubt; see the notes after the results.", "structure": {"cell": {"a": 9.688, "b": 7.781, "c": 5.077}, "sites": [["Y", "4c", 0, 0.1562, 0.25], ["Ni", "8e", 0.2925, 0, 0], ["Al", "4c", 0, 0.5495, 0.25], ["Al", "8g", 0.1911, 0.7789, 0.25]], "relaxed_in": "r²SCAN", "starting_structure": "a calculated one from the Alexandria database"}, "values": {"mean_charges_e": {"Y": 1.56, "Ni": -2.57, "Al": 1.19}, "charges_of_unlike_sites_e": {"Al1": 1.34, "Al2": 1.12}, "mean_basin_volumes_Å3": {"Y": 16.9, "Ni": 23.4, "Al": 10.7}}, "ground_state": {"method": "r²SCAN", "program": "our DFT code", "energy_above_hull_meV_per_atom": 45, "magnetic_order": "none"}, "notes_on_the_results": {"notes": ["The remaining notes are on the crystal's structure and ground state.", "The crystal lies 45 meV per atom above another structure of this formula, one from the Materials Project in space group P6/mmm."]}, "run_times": {"this_property": ["Our DFT code, r²SCAN single point with Bader charges (12 atoms, 480 k-points): 10 s on 16 vCPUs (AMD EPYC)."]}}